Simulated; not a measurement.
{"reaction": "[WOCl₂(OH)₂(H₂O)]⁻ + H⁺ + e⁻ ⇌ [WCl₂(OH)₃(H₂O)]⁻", "what": "Reduction of W(V) with 2 × chloride, at a net charge of −1, to W(IV), with a proton for each electron", "ligand": {"name": "chloride", "as_a_neutral_molecule": "HCl", "SMILES_without_its_movable_protons,_and_with_its_donors_numbered": "[Cl-:1]"}, "about": "An equilibrium in water at 25 °C and infinite dilution, of the sort that decides what wet etches, cleans and polishes dissolve and keep in solution. A complex here has one central atom, and is given in its lowest form found, with whatever number of bound waters that has. Ions and ligands are crossed to fill series, so many of these species would really precipitate, polymerise or react further, or form too slowly to be seen, and none of that is considered.", "series": ["Reduction of M(V) with 2 × chloride, at a net charge of −1, to M(IV), with a proton for each electron", "Reduction of W(V) with 2 × L, at a net charge of −1, to W(IV), with a proton for each electron", "Reduction of W(V) with n × chloride, at a net charge of −1, to W(IV), with a proton for each electron", "Reduction of W(V) with 2 × chloride, at a net charge of q, to W(IV), with a proton for each electron"], "method": {"solvent": "There are two models of the water, both inside a continuum. The fuller one gives each solute 12 explicit outer waters, beyond any that are bound to its centre. The other has no outer waters. The continuum has no hydrogen bonds, and hydrates small or highly charged ions too weakly, so without outer waters a reaction that neutralises charge is often too favourable by many powers of ten.", "structures": "The learned potential OrbMol-v2, with a cheap continuum and corrections from DFT, searched the number of bound waters, the donors, the protons' places, the shape and the conformation. The lowest forms were then relaxed in B3LYP-D4 by PySCF, in C-PCM water with SMD's radii, with def2-SVP on H to F, def2-TZVP on heavier atoms (less the main groups' f functions), and diffuse functions on N, chalcogens and halogens. They were ranked by their free energy in ωB97M-V, the main method, less 8 kJ/mol for each bound water, which is our estimate of its gain from outer waters. The lowest was given outer waters, as were any close second and any likely form with one or two more bound waters, which may last only among outer ones. The lowest of those was then taken, by that method and the potential's vibrations, or by DFT's own where those were in doubt. It's used in every method. The model with no outer waters uses the form from which that cluster was begun, which needn't be its own lowest. Except under its clusters, a species is described below as it is with no outer waters.", "outer_waters": "The learned potential searched about 250 arrangements of the outer waters on that form, and B3LYP-D4 relaxed the whole of the likeliest cluster in which the solute keeps its protons and ligands. Its vibrations are from one-sided differences of DFT's forces, less the potential's estimate of their anharmonic error. A solute X has the chemical potential of X(H₂O)₁₂, less that of (H₂O)₁₂ at a twelfth of the liquid's concentration. One minimum so stands for the liquid's many arrangements. Bound waters may come off as it relaxes, which leaves more than 12 outer ones, and those further ones are subtracted at water's own chemical potential. The solute's conformation isn't searched again among the waters, so it may keep an inner hydrogen bond that they would really open. A free ligand, or an ion with only water's ligands, usually has the mean of two or three independent searches. Any CCSD(T) value with outer waters is ωB97M-V's, plus what CCSD(T) changes in the reaction without them, in which each proton is for this counted as H₃O⁺ less H₂O. There is none if a species has another form among the waters.", "free_energies": "All methods share the terms for nuclear motion: a rigid rotor with B3LYP-D4's unscaled harmonic vibrations, from differences of its forces, with Grimme's free-rotor entropy for modes under about 100 cm⁻¹. Small imaginary wavenumbers, which waters' nearly free turns often give, count as real. The terms include the spin's multiplicity and the symmetry number, which for a complex and its clusters is that of its donors on the nearest ideal polyhedron, halved if it's chiral and its ligand isn't. A linear complex has the whole molecule's, if that is larger. Other forms, conformers and orbital degeneracy aren't counted. Solutes are at 1 mol/L, and water is the pure liquid.", "stand_ins": "So it searched again, with a closed-shell element standing in for the centre, for the forms and outer waters of [WOCl₂(OH)₂(H₂O)]⁻, and for the forms and outer waters of [WCl₂(OH)₃(H₂O)]⁻. DFT relaxed both results with the real element, and the second was taken if it was clearly lower or a new form.", "energies": "Final energies are single points by PySCF, in the def2-TZVPD basis with density fitting, in SMD's continuum of water at 25 °C, with SMD18's radii for Br and I and at least 2 Å for each metal. Elements past Kr have def2's scalar-relativistic core potentials, and there is no other relativity, no spin–orbit coupling and no counterpoise correction. The second continuum is C-PCM, with 1.2 times the van der Waals radii (1.32 Å for H, and at least 2.4 Å for metals) and no surface tensions. The values in a vacuum are on the same structures. There most ions with two or more negative charges don't bind their last electrons, which only the basis holds in. Open shells are unrestricted. Several fillings of the centre's open shell were tried where its levels lie close.", "water": "With outer waters, a water molecule's chemical potential is the step from (H₂O)₁₂ to (H₂O)₁₃, by the means of about 16 searches of each. Without them, it's that of one molecule in the continuum, at 55.34 mol/L.", "electrons": "The electron is at the standard hydrogen electrode, with H₂ gas at 1 bar calculated in the same method.", "properties": "Charges, spins and Wiberg's bond orders are of ωB97M-V's orbitals in SMD, in intrinsic atomic orbitals that are built on the free atoms' Hartree–Fock orbitals. The frontier levels are that calculation's too, where the lowest empty one is often a diffuse state, and the dipole is about the centre of mass.", "tests": "Of 464 species that were searched again with twice the starts, 13 came out over 14 kJ/mol lower with outer waters, which is 2.5 powers of ten in a constant, and 13 as much higher. The largest fall was 25 kJ/mol. Of 925 searches of outer waters on ions that had several, 1 ended over 25 kJ/mol above their middle one, or the lower of two. Such a stray is left out, but wouldn't be noticed in a complex with a ligand, which nearly always has only one. In 189 reactions with no outer waters, ωB97M-V/def2-QZVPPD was 2.9 kJ/mol from the main method on average (4.2% of their free energies' mean size). In 189 reactions with no outer waters, ωB97M-V by Psi4 was 0.9 kJ/mol from the main method on average (1.3% of their free energies' mean size).", "runs": "The runs below include those on rival forms, whose warnings needn't apply to the forms that are used."}, "results": [{"model": "with 12 outer waters", "equation": "[WOCl₂(OH)₂(H₂O)]⁻ + H⁺ + e⁻ ⇌ [WCl₂(OH)₃(H₂O)]⁻", "known_error": "Against 76 potentials that were measured, or follow from measured constants, ωB97M-V's values with 12 outer waters were 0.20 V off on average (34% of their mean size), with a mean error of +0.12. The other methods' average misses were: PBE0-D3(BJ) 0.19, r²SCAN-D4 0.31, CCSD(T) 0.08 (on 12). Between like-charged cases that differ only in the ion or the ligand, the 104 changes were off by 35% of their measured mean size, and 96% of the 83 of 0.2 V or more had the right sign. Within one oxidation state, the 46 changes were off by 14% of their measured mean size, and 100% of the 35 of 0.2 V or more had the right sign. The check of ωB97M-V, whose marks were 0.3 V, 50% and 85%, was passed. For the 6 with this case's charges, the mean error was +0.17, with a standard deviation of 0.39. For the 6 with this ligand, the mean error was +0.02, with a standard deviation of 0.19. Too few have this ion to give an error for those.", "scatter": "Independent searches of one solute's outer waters scatter by about 6 kJ/mol, which here is a standard deviation of about 0.08 in the value.", "standard potential against the hydrogen electrode, in V": {"ωB97M-V": -0.4, "PBE0-D3(BJ)": -0.49, "r²SCAN-D4": -0.71}, "agreement": "The 3 methods agree in sign, and span 0.31, or 77% of ωB97M-V's value. They share the structures and the model of the water, whose errors aren't in that spread."}, {"model": "with no outer waters", "equation": "[WOCl₂(OH)₂(H₂O)]⁻ + H⁺ + e⁻ ⇌ [WCl₂(OH)₃(H₂O)]⁻", "known_error": "Against 76 potentials that were measured, or follow from measured constants, ωB97M-V's values with no outer waters were 0.47 V off on average (83% of their mean size), with a mean error of +0.43. The other methods' average misses were: PBE0-D3(BJ) 0.36, r²SCAN-D4 0.27, LC-ωPBE-D3(BJ) 0.44, CCSD(T) 0.29 (on 12). Between like-charged cases that differ only in the ion or the ligand, the 104 changes were off by 29% of their measured mean size, and 99% of the 83 of 0.2 V or more had the right sign. Within one oxidation state, the 46 changes were off by 18% of their measured mean size, and 100% of the 35 of 0.2 V or more had the right sign. The check of ωB97M-V, whose marks were 0.3 V, 50% and 85%, was missed. For the 6 with this case's charges, the mean error was +0.29, with a standard deviation of 0.45. For the 6 with this ligand, the mean error was +0.51, with a standard deviation of 0.38. Too few have this ion to give an error for those.", "standard potential against the hydrogen electrode, in V": {"ωB97M-V": -0.61, "PBE0-D3(BJ)": -0.69, "r²SCAN-D4": -0.9, "LC-ωPBE-D3(BJ)": -0.57}, "agreement": "The 4 methods agree in sign, and span 0.33, or 54% of ωB97M-V's value. They share the structures and the model of the water, whose errors aren't in that spread.", "in_another_continuum": {"ωB97M-V in C-PCM": -0.6}}], "change_per_unit_of_pH_V": -0.059, "free_energy's_parts_kJ_per_mol, with H₂ as the reductant": {"ωB97M-V energy in a vacuum": 49.2, "ωB97M-V SMD solvation": -20.2, "B3LYP-D4 nuclear motion, with spin and symmetry": 30.3, "total with no outer waters": 59.2, "ωB97M-V change to the model with outer waters": -21.0, "total with 12 outer waters": 38.3}, "species": [{"species": "[WOCl₂(OH)₂(H₂O)]⁻", "spin": "doublet", "spins_tried": ["doublet"], "ωB97M-V_⟨S²⟩": 0.755, "coordination_number": 6, "shape": "distorted octahedral", "opposite_each_other": ["Cl and OH", "Cl and OH", "H₂O and O"], "bonds_to_the_centre": [{"donor": "Cl", "B3LYP-D4_lengths_Å": [2.447, 2.46], "ωB97M-V_bond_orders": [0.57, 0.55]}, {"donor": "O", "B3LYP-D4_lengths_Å": [1.721], "ωB97M-V_bond_orders": [1.79]}, {"donor": "OH", "B3LYP-D4_lengths_Å": [1.97, 1.972], "ωB97M-V_bond_orders": [0.71, 0.71]}, {"donor": "H₂O", "B3LYP-D4_lengths_Å": [2.428], "ωB97M-V_bond_orders": [0.18]}], "ωB97M-V_charges_e": {"W": 1.71, "Cl, on average": -0.58, "H₂O": 0.11, "OH, on average": -0.49, "O": -0.67}, "ωB97M-V_spin_on_the_centre": 0.96, "most_positive_proton": {"on": "O", "ωB97M-V_charge_e": 0.429, "B3LYP-D4_bond_length_Å": 0.972}, "ωB97M-V_levels_eV": {"highest filled": -7.796, "lowest empty": 0.51}, "ωB97M-V_dipole_D": 6.7, "ωB97M-V_SMD_solvation_energy_kJ_per_mol": -268.4, "B3LYP-D4_zero_point_energy_kJ_per_mol": 146.8, "symmetry_number": 1, "searched": {"relaxations by the learned potential": 264, "constitutions ranked by DFT": 16, "forms that DFT began to relax": 15}, "other_forms": [{"form": "[WOCl₂(OH)₂]⁻", "spin": "doublet", "shape": "trigonal bipyramidal", "donors": {"Cl": 2, "OH": 2, "O": 1}, "free_energy_above_it_with_no_outer_waters_kJ_per_mol": {"ωB97M-V": 3.3, "PBE0-D3(BJ)": -2.8, "r²SCAN-D4": 3.1, "LC-ωPBE-D3(BJ)": 1.6}}], "B3LYP-D4_harmonic_wavenumbers_cm⁻¹": "45 110 124 135 151 162 186 226 243 254 264 271 290 337 374 472 545 576 588 791 798 950 1573 3746 3757 3760 3823", "B3LYP-D4_atoms_Å": "W 0.000 0.000 0.000; Cl -0.520 -1.904 1.469; Cl 1.587 -1.323 -1.311; O -1.454 -1.291 -1.455; O -1.751 0.760 0.487; O -0.113 1.256 -1.517; O 1.119 0.766 1.059; H -2.215 0.282 1.193; H -2.377 -1.304 -1.152; H 0.520 1.088 -2.232; H -1.213 -2.222 -1.588", "its_clusters_with_outer_waters": [{"hydrogen_bonds_given_to_the_outer_waters": 4, "hydrogen_bonds_taken_from_them": 5, "ωB97M-V_charge_on_them_e": -0.02, "B3LYP-D4_bonds_to_the_centre_Å": {"Cl": [2.479, 2.482], "O": [1.723], "OH": [1.963, 1.97], "H₂O": [2.346]}, "ωB97M-V_chemical_potential_less_that_with_no_outer_waters_kJ_per_mol": 14.2}], "the_first_cluster's_B3LYP-D4_atoms_Å": "W 0.000 0.000 0.000; Cl 0.189 -1.881 1.608; Cl 1.701 -1.022 -1.486; O -1.268 -1.625 -1.121; O -1.705 0.486 0.858; O -0.630 1.128 -1.478; O 1.134 1.015 0.808; H -1.965 0.074 1.715; H -2.249 -1.588 -0.973; H -0.310 0.989 -2.400; H -1.025 -2.577 -0.959; O -3.912 -1.806 -0.524; H -3.660 -2.236 0.335; H -4.373 -2.487 -1.036; O -2.785 1.963 -4.607; H -2.938 2.154 -3.644; H -3.427 1.273 -4.833; O -5.186 1.012 2.502; H -4.940 1.001 1.542; H -6.019 0.521 2.556; O -0.704 -4.259 -0.884; H 0.189 -4.400 -0.533; H -0.664 -4.523 -1.840; O -4.192 0.912 -0.051; H -3.250 0.848 0.266; H -4.355 -0.011 -0.341; O -2.902 2.518 -1.954; H -2.048 2.064 -1.728; H -3.553 2.028 -1.407; O -2.892 -2.933 1.740; H -2.879 -3.889 1.488; H -1.958 -2.656 1.651; O -0.440 -1.938 -3.783; H 0.498 -1.897 -3.525; H -0.892 -1.763 -2.925; O -2.929 -0.461 3.211; H -3.111 -1.374 2.922; H -3.767 0.028 3.037; O -0.653 -4.700 -3.565; H -1.495 -5.023 -3.921; H -0.631 -3.738 -3.784; O -0.240 0.876 -4.239; H -0.357 -0.096 -4.258; H -1.134 1.240 -4.440; O -2.582 -5.472 0.734; H -3.330 -5.767 0.192; H -1.919 -5.125 0.090"}, {"species": "[WCl₂(OH)₃(H₂O)]⁻", "spin": "triplet", "spins_tried": ["triplet", "singlet"], "ωB97M-V_⟨S²⟩": 2.009, "coordination_number": 6, "shape": "octahedral", "opposite_each_other": ["Cl and Cl", "H₂O and OH", "OH and OH"], "bonds_to_the_centre": [{"donor": "Cl", "B3LYP-D4_lengths_Å": [2.459, 2.467], "ωB97M-V_bond_orders": [0.55, 0.52]}, {"donor": "OH", "B3LYP-D4_lengths_Å": [1.944, 1.986, 1.986], "ωB97M-V_bond_orders": [0.84, 0.72, 0.72]}, {"donor": "H₂O", "B3LYP-D4_lengths_Å": [2.311], "ωB97M-V_bond_orders": [0.25]}], "ωB97M-V_charges_e": {"W": 1.55, "Cl, on average": -0.61, "OH, on average": -0.49, "H₂O": 0.15}, "ωB97M-V_spin_on_the_centre": 1.86, "most_positive_proton": {"on": "O", "ωB97M-V_charge_e": 0.432, "B3LYP-D4_bond_length_Å": 0.972}, "ωB97M-V_levels_eV": {"highest filled": -7.249, "lowest empty": 0.642}, "ωB97M-V_dipole_D": 9.0, "ωB97M-V_SMD_solvation_energy_kJ_per_mol": -288.7, "B3LYP-D4_zero_point_energy_kJ_per_mol": 174.6, "symmetry_number": 2, "searched": {"relaxations by the learned potential": 528, "constitutions ranked by DFT": 31, "forms that DFT began to relax": 27}, "other_forms": [{"form": "[WCl₂(OH)₃]⁻", "spin": "triplet", "shape": "trigonal bipyramidal", "donors": {"Cl": 2, "OH": 3}, "free_energy_above_it_with_no_outer_waters_kJ_per_mol": {"ωB97M-V": 0.0, "PBE0-D3(BJ)": -7.5, "r²SCAN-D4": -2.5, "LC-ωPBE-D3(BJ)": -1.9}}, {"form": "[WOCl₂(OH)(H₂O)]⁻", "spin": "singlet", "shape": "trigonal bipyramidal", "donors": {"Cl": 2, "OH": 1, "O": 1, "H₂O": 1}, "free_energy_above_it_with_no_outer_waters_kJ_per_mol": {"ωB97M-V": 45.6, "PBE0-D3(BJ)": 52.2, "r²SCAN-D4": 66.6, "LC-ωPBE-D3(BJ)": 64.1}}], "B3LYP-D4_harmonic_wavenumbers_cm⁻¹": "104 110 122 128 168 171 180 184 221 236 260 268 287 386 421 448 475 519 564 624 627 758 772 799 1562 3733 3740 3752 3755 3819", "B3LYP-D4_atoms_Å": "W 0.000 0.000 0.000; Cl -1.187 1.979 0.850; Cl 1.195 -1.982 -0.854; O -1.705 -0.850 -0.387; O 2.002 1.054 0.475; O 0.357 -0.606 1.857; O 0.387 0.945 -1.704; H -1.633 -1.738 -0.775; H 0.891 0.423 -2.349; H 2.562 0.585 1.116; H 0.856 -1.437 1.920; H 2.560 1.219 -0.303", "its_clusters_with_outer_waters": [{"hydrogen_bonds_given_to_the_outer_waters": 5, "hydrogen_bonds_taken_from_them": 8, "ωB97M-V_charge_on_them_e": -0.19, "B3LYP-D4_bonds_to_the_centre_Å": {"Cl": [2.466, 2.486], "OH": [1.933, 2.001, 2.004], "H₂O": [2.24]}, "ωB97M-V_chemical_potential_less_that_with_no_outer_waters_kJ_per_mol": -6.8}], "the_first_cluster's_B3LYP-D4_atoms_Å": "W 0.000 0.000 0.000; Cl -0.551 2.325 0.607; Cl 0.512 -2.353 -0.615; O -1.803 -0.190 -0.672; O 2.119 0.188 0.702; O -0.270 -0.539 1.908; O 0.890 0.718 -1.646; H -2.110 -1.078 -0.987; H 1.391 0.077 -2.196; H 2.426 -0.068 1.609; H 0.077 -1.419 2.166; H 2.601 0.992 0.399; O -3.980 0.469 0.880; H -3.598 0.322 1.779; H -3.200 0.356 0.286; O 2.273 -1.292 -3.083; H 1.936 -1.910 -2.406; H 3.228 -1.247 -2.918; O -2.670 -0.185 3.211; H -2.432 0.453 3.920; H -1.816 -0.342 2.739; O 2.827 -0.671 3.170; H 2.200 -0.109 3.689; H 3.708 -0.525 3.545; O 0.745 0.898 3.991; H 1.123 1.723 3.605; H 0.321 0.438 3.219; O -1.650 1.589 5.154; H -0.737 1.374 4.836; H -1.693 1.230 6.053; O -5.119 -1.906 0.168; H -4.761 -1.036 0.491; H -5.215 -2.450 0.964; O 1.755 3.116 2.647; H 1.128 2.964 1.908; H 2.621 2.883 2.279; O 2.882 2.372 -0.762; H 2.155 1.904 -1.243; H 3.671 2.239 -1.308; O 1.251 -2.901 2.553; H 1.936 -2.238 2.790; H 1.333 -3.007 1.589; O -0.635 2.214 -3.340; H -0.024 2.844 -3.749; H -0.073 1.691 -2.715; O -2.960 -2.570 -1.402; H -3.752 -2.441 -0.822; H -2.448 -3.277 -0.981"}], "run_times": ["a search by a learned potential (OrbMol-v2, with a cheap continuum), with single points and forces by B3LYP-D4 in C-PCM water in PySCF, 3 runs (12 to 15 atoms): 207 to 310 s each on 8 vCPUs (AMD EPYC).", "relaxation of the likeliest forms by B3LYP-D4 in C-PCM water, in PySCF, 6 runs (11 to 15 atoms): 230 to 426 s each on 8 vCPUs (AMD EPYC, Intel Xeon).", "a search by a learned potential (OrbMol-v2, with a cheap continuum and a closed-shell stand-in for the centre), with single points and forces by B3LYP-D4 in C-PCM water in PySCF, 3 runs (12 to 14 atoms): 185 to 312 s each on 8 vCPUs (AMD EPYC, Intel Xeon).", "a search by a learned potential (OrbMol-v2, with a cheap continuum), with single points by B3LYP-D4 in C-PCM water in PySCF (3 atoms): 18 s on 8 vCPUs (AMD EPYC).", "relaxation of the likeliest forms by B3LYP-D4 in C-PCM water, in PySCF (3 atoms): 17 s on 4 vCPUs (AMD EPYC).", "vibrations by B3LYP-D4 in C-PCM water, in PySCF, 4 runs (2 to 9 atoms): 5 to 261 s each on 4 vCPUs (AMD EPYC).", "def2-TZVPD single points in PySCF, in four functionals in SMD water, and in ωB97M-V also in C-PCM and a vacuum, 15 runs (2 to 12 atoms): 5 to 518 s each on 4 vCPUs (AMD EPYC, Intel Xeon).", "vibrations by B3LYP-D4 in C-PCM water, in PySCF, 3 runs (9 to 12 atoms): 117 to 198 s each on 16 vCPUs (AMD EPYC, Intel Xeon).", "a search of outer waters by a learned potential (OrbMol-v2, with a cheap continuum), 2 runs (47 to 48 atoms): 546 to 878 s each on 32 vCPUs (AMD EPYC, Intel Xeon).", "relaxation with outer waters by B3LYP-D4 in C-PCM water, in PySCF, 4 runs (47 to 48 atoms): 947 to 1,436 s each on 16 vCPUs (AMD EPYC, Intel Xeon).", "a search of outer waters by a learned potential (OrbMol-v2, with a cheap continuum), with a closed-shell stand-in for the centre, 2 runs (47 to 48 atoms): 1,066 to 1,325 s each on 32 vCPUs (AMD EPYC).", "vibrations with outer waters by B3LYP-D4 in C-PCM water, in PySCF, 6 runs (47 to 48 atoms): 1,385 to 1,597 s each on 32 vCPUs (AMD EPYC, Intel Xeon).", "def2-TZVPD single points in PySCF, in three functionals in SMD water, 2 runs (47 to 48 atoms): 1,142 to 1,314 s each on 16 vCPUs (AMD EPYC, Intel Xeon).", "relaxation by B3LYP-D4 in C-PCM water, in PySCF (2 atoms): 17 s on 4 vCPUs (AMD EPYC)."]}